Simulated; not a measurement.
{"formula": "Pa2N3H", "space_group": "C2/m", "property": "refractive index and optical absorption", "method": {"name": "r²SCAN by independent particles, moved to HSE06's gap, without excitons, local fields, phonons or spin–orbit coupling", "program": "dft", "known_error": "In our tests on 54 crystals with direct gaps over 1.2 eV, it missed the refractive index measured below the gap by 3% on average, while Abbe numbers were about a quarter too high, and absorption near the edge was often only half the measured."}, "notes": ["If p, d or f levels of Pa form a band edge, spin–orbit coupling mixes them, which can brighten a weak or forbidden transition, though not one that parity forbids, and can shrink the spread between polarisations. r²SCAN misplaces the f levels of Pa, so the transitions from or to them are unreliable.", "The onsets share the error of HSE06's gap. In our three tests on gaps that end in an empty f level, HSE06 without spin–orbit coupling lay 0 to 1.1 eV above the measured optical gap.", "Coordinates of k are in the reciprocal axes of the conventional cell.", "The remaining notes are on the crystal's structure and ground state.", "Few compounds of Pa have been made, so a missing competing phase is likelier than usual.", "The gap in r²SCAN is typically 20 to 30% too narrow, by our tests."], "caution": "Some of these results are doubtful; see the notes after them.", "structure": {"cell": {"a": 12.637, "b": 3.814, "c": 6.656, "beta": 99.42}, "sites": [["Pa", "4i", 0.1267, 0, 0.3895], ["Pa", "4i", 0.3663, 0, 0.1333], ["N", "4i", 0.0579, 0, 0.6991], ["N", "4i", 0.1845, 0, 0.0771], ["N", "4i", 0.3187, 0, 0.4519], ["H", "4i", 0.4409, 0, 0.8207]], "relaxed_in": "r²SCAN", "starting_structure": "a calculated one from the Alexandria database"}, "values": {"refractive_index_at_long_wavelengths": 2.95, "electronic_permittivity": 8.71, "refractive_index_at_589_nm": 3.23, "refractive_index_at_589_nm_by_polarisation": {"at 36° from c": 3.2, "along b": 3.24, "at 46° from a": 3.25}, "birefringence_at_long_wavelengths": 0.036, "birefringence_at_589_nm": 0.057, "abbe_number": null, "onset_of_direct_absorption_at_1_per_μm_eV": 2.77, "onset_above_band_gap_eV": 0.34, "onset_of_direct_absorption_at_10_per_μm_eV": 3.01, "direct_absorption_at_589_nm_per_μm": 0, "efficiency_of_an_ideal_solar_cell_0.5_μm_thick_by_direct_absorption_percent": 6.9}, "ground_state": {"method": "r²SCAN", "program": "dft", "energy_above_hull_meV_per_atom": 0, "magnetic_order": "none"}, "notes_on_the_results": {"notes": ["Every transition is moved up by 0.79 eV, which makes the least direct gap 2.68 eV, as in HSE06. The band gap in HSE06 is 2.43 eV, and without phonons nothing is absorbed between the two.", "The transition across r²SCAN's least direct gap, at a point near k = (1, 0.32, 0), is weak: its Kane energy 2|p|²/m is 0.07 eV, as a mean over polarisations. No transition at that point up to 3.0 eV higher has a mean Kane energy of 1 eV.", "Some polarisation reaches 1 per μm at 2.72 eV, and at 2.83 eV all of them do, a spread of 0.11 eV. The first polarisation lies at 4° from a and the last at 22° from c, 81° apart.", "Up to 10 eV, the mean ε₂, smoothed by 0.1 eV, has a peak of 12 at 4.2 eV.", "The mean index rises by 0.3061 from 656 to 486 nm, for an Abbe number of 7.3, which doesn't count, since the crystal absorbs at or near those wavelengths.", "Sunlight (AM1.5G) offers 7.1 mA/cm² above the band gap of 2.43 eV, of which a film 500 nm thick on a mirror, with no reflection at its front, absorbs 3.6 by direct transitions. With only the radiative loss of a perfect absorber with that gap, a film's efficiency would be 6.9%.", "Spin–orbit coupling, which is left out, narrows the least direct gap by 0.05 eV, and may move the onsets by as much."]}, "run_times": {"this_property": ["HSE06 single point with band energies (12 atoms, 72 k-points, bands at 7 k-points): 85 s on 16 vCPUs (AMD EPYC).", "r²SCAN single point with independent-particle optics (12 atoms, 120 k-points, 60-point k-mesh for the optics, 126 bands, k·p interpolation between the k-points): 1.7 min on 4 vCPUs (Intel Xeon).", "r²SCAN single point with independent-particle optics (12 atoms, 120 k-points, 1 k-point for the optics, 66 empty bands): 29 s on 4 vCPUs (Intel Xeon).", "Together these used 31 vCPU-minutes."]}}